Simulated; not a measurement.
{"fragment": "Ta(HBr)(NH2)Br", "formula": "TaH3NBr2", "face": "ε-TaN(10-11)", "about": "Part of a network of reactions for the thermal atomic layer deposition of TaN on itself. The slab was cut from the crystal at rev-vdW-DF2's lattice (a = 5.210, c = 2.913 Å), and is 9.2 Å thick, with its lowest 58% of atoms held and N outermost. In rev-vdW-DF2 it had the lowest surface energy of 12 endings with the film's own formula, of 4 low-index faces that aren't polar, each in its smallest cell. In rev-vdW-DF2's tests of this slab with Cl, CO and an adatom, a finer k-mesh than the energies' moved an energy of adsorption by up to 0.02 eV (0.7%), a wider cell (where the site was the same) by 0.006 eV (0.3%), and more held layers by 0.03 eV (1.1%), where the percentages are of those energies' mean size. Vibrations are taken on a rigid slab, so by the reduced mass the stretch of a bond to one of its N, other than H's, can be a quarter or more too low. The film is taken to be this form of the crystal, though it may grow in another, or be amorphous.", "method": "Plane-wave PAW DFT. rev-vdW-DF2 made the structures and vibrations, from starts that learned potentials proposed, and r²SCAN+rVV10, optB88-vdW and RPBE are single points on those structures. optB88-vdW is close kin to rev-vdW-DF2, so their agreement shows little, and RPBE has no dispersion, so it binds large fragments too weakly. A star marks what is adsorbed. Each fragment is alone in its cell on a clean face, where a film that grows is crowded and rough. Energies are electronic, with no zero-point energy unless they say so. The slab is Ta48N48, with its lowest 56 atoms held, in a cell of 1.12 nm² by 27.5 Å, with a dipole correction. Its k-mesh is 2×2 shifted for structures and 3×3 shifted for energies, which are extrapolated from a Gaussian smearing of 0.2 eV. Each energy had a search for lower electronic states. rev-vdW-DF2's also tested for a magnet, and the other methods have spin only where it found one. Free molecules and solids were relaxed in rev-vdW-DF2 too, in cells and meshes of their own, and each method has one cutoff for them and the slab. Atoms count as bonded within 1.22 times the sum of their covalent radii plus 0.1 Å, and hollows of different stacking aren't told apart. Wavenumbers are with the slab held still, so by the reduced mass the stretch of a bond to one of its atoms is too low, by up to about half where that atom is much the lighter.", "search": "The learned potential PET-MAD relaxed 112 starts, which were made by docking it at random sites. It then tried 64 changes to the lowest. Another learned potential relaxed 144 more starts. DFT relaxed 5 of the proposed structures.", "known_errors": ["Against 9 binding energies of H, O and small molecules on Ru, Rh and Ir, derived from measurements, the mean absolute error was 0.33 eV (29% of the mean size) in rev-vdW-DF2, 0.49 (43%) in r²SCAN+rVV10, 0.33 (29%) in optB88-vdW and 0.29 (25%) in RPBE. In rev-vdW-DF2, all of them were too strong. RPBE's error is mostly that of NH₃ and two alkanes, which it binds too weakly or not at all. In rev-vdW-DF2, 7 differences between them of over 0.2 eV (0.61 on average) were 25% off, and 100% had the right sign. So rev-vdW-DF2 missed our pass mark (0.2 eV and 25%, with differences under 50% off and 85% right in sign). Trends between faces are barely tested. No measured case had a halogen, a precursor or a large ligand, or was on Mo or a compound.", "In all 26 whole reactions that were checked against tabulated enthalpies (of metal halides, carbonyls and RuO₄), all four methods put the way from the gaseous precursor to the film too far uphill, by a mean 1.6 to 1.9 eV a molecule (47% to 57% of the mean size). Their spread doesn't show this error, and how it's shared among the steps is unknown.", "A random 75 early fragments were searched again, about three times as hard and from another seed. In rev-vdW-DF2 that found a state over 0.1 eV lower (3% of a mean formation energy) in 6 of them, by at most 0.8 eV. The larger ones among them had had about 50 to 65 starts on PET-MAD, where later ones have 112."], "first_starts_that_became_something_else_on_PET-MAD": {"Ta(NH2)Br2* + H*": 63, "Ta(NH2)Br* + Br* + H*": 16, "TaH(NH2)Br2*": 11, "Ta(NH2)Br* + HBr*": 5, "others": 6}, "formation_energy_eV": {"reaction": "Ta(solid) + 2 HBr(g) + NH3(g) → Ta(HBr)(NH2)Br* + H2(g)", "rev-vdW-DF2": -3.71, "r²SCAN+rVV10": -4.02, "optB88-vdW": -3.9, "RPBE": -2.42, "range": "1.60 eV, 46% of their mean size (0.31 eV without RPBE)", "signs": "agree"}, "in_rev-vdW-DF2": {"bonded": "Ta to 2 N and 4 Ta; N to 1 Ta", "bonds_to_the_slab_Å": {"Ta1–N(s)": [1.99, 2.1], "Ta1–Ta(s)": [2.79, 3.09, 3.17, 3.43], "N5–Ta(s)": [2.17]}, "own_bonds_Å": {"Ta1–Br2": 2.84, "Br2–H3": 1.48, "Ta1–Br4": 2.52, "Ta1–N5": 2.17, "N5–H6": 1.02, "N5–H7": 1.03}, "bader_charge_e": 0.48, "bader_charges_e": {"Ta1": 1.71, "Br2": -0.16, "H3": 0.11, "Br4": -0.6, "N5": -1.29, "H6": 0.37, "H7": 0.36}, "work_function_eV": {"clean": 4.28, "with_it": 4.07}, "d_band_centre_of_the_bonded_atoms_when_clean_eV": 0.95, "largest_move_of_a_slab_atom_Å": 0.15, "wavenumbers_cm-1": "23 37 48 59 81 99 147 170 191 231 314 421 430 484 587 691 736 1486 2096 3322 3411", "poses_and_their_eV_above_it_on_the_structures_mesh": [["Ta to 2 N and 4 Ta; N to 1 Ta", 0.0], ["Ta to 1 N and 4 Ta; Br to 1 Ta; N to 1 Ta", 0.26], ["Ta to 2 N and 4 Ta; Br to 1 Ta; N to 1 Ta", 0.47]], "structure_Å": "Ta1 0.00 0.00 1.07; Br2 0.79 -2.25 2.62; H3 0.09 -2.12 3.92; Br4 -1.10 0.78 3.20; N5 2.04 0.55 1.57; H6 2.49 -0.03 2.29; H7 2.25 1.53 1.79; Ta(s) -1.49 0.18 -1.28; Ta(s) 0.46 2.78 -0.88; Ta(s) 0.50 -2.47 -0.86; N(s) 0.57 0.73 -0.81; Ta(s) 2.69 0.11 -0.45; N(s) -1.04 -1.41 0.13"}, "run_times": ["a search for a fragment's poses with the learned potential PET-MAD (103 atoms): 672 s on 16 vCPUs (AMD EPYC).", "relaxations with a learned potential, and not DFT (103 atoms): 28 s on one shared H100.", "rev-vdW-DF2 relaxation of a slab, 6 runs (96 to 103 atoms): 72 to 834 s each on 16 vCPUs (AMD EPYC, Intel Xeon).", "rev-vdW-DF2 single point on a slab, with a search for lower electronic states, 3 runs (96 to 103 atoms): 88 to 674 s each on 16 vCPUs (AMD EPYC, Intel Xeon).", "r²SCAN+rVV10 single point on a slab, with a search for lower electronic states, 2 runs (96 to 103 atoms): 280 to 649 s each on 16 vCPUs (AMD EPYC, Intel Xeon).", "optB88-vdW single point on a slab, with a search for lower electronic states, 2 runs (96 to 103 atoms): 127 to 136 s each on 16 vCPUs (AMD EPYC, Intel Xeon).", "RPBE single point on a slab, with a search for lower electronic states, 2 runs (96 to 103 atoms): 103 to 138 s each on 16 vCPUs (Intel Xeon).", "rev-vdW-DF2 force constants of an adsorbate by finite differences in the DFT code, 2 runs (103 atoms): 950 to 991 s each on 16 vCPUs (Intel Xeon)."]}